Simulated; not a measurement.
{"formula": "BiCuO2", "space_group": "P2_1/m", "property": "point defect", "of": {"defect": "interstitial H"}, "method": {"name": "HSE06 supercell at one k-point, with the atoms held where r²SCAN+rVV10 left them after a search in PBEsol, and corrected for its size", "program": "VASP 6.6.1, with our DFT code for the band gap and the permittivities, and pydefect 0.10.1 for the correction", "known_error": "Hydrogen's levels were 0.09 eV from measured ones on average in eight semiconductors."}, "notes": ["Charges from +1 to −1 were calculated, in a supercell of 64 atoms whose images lie 9.7 Å apart. There, at one mean-value k-point, away from Γ, VASP relaxed 13 defect structures with PBEsol, and then, with r²SCAN+rVV10, the best at each charge that the defect held. A relaxation stops, often at its first step in the second functional, once it is predicted to gain under 4 meV more in the first or 8 meV in the second, and that gain is counted. One that runs out of steps may have up to 50 meV left. The size correction (after Kumagai and Oba) uses a static permittivity of 7 to 37 by axis.", "Only its likeliest places were calculated, so a lower one may have been missed. Only the nearest neighbours are listed, so longer bonds may be left out.", "The remaining notes are on the crystal's structure and ground state.", "r²SCAN binds monovalent Cu in oxides too weakly against divalent Cu and the metal, by about 0.1 eV for each Cu atom in our test against measurement. So it makes Cu₂O unstable against CuO and Cu, though the real one is stable.", "r²SCAN+rVV10 puts Cu's and Ag's filled d levels too high, so such a compound's gap is typically 0.8 to 1.5 eV too narrow, and can close."], "caution": "Some of these results are doubtful; see the notes after them.", "structure": {"cell": {"a": 6.019, "b": 3.559, "c": 6.624, "beta": 117.71}, "sites": [["Bi", "2e", 0.0864, 0.25, 0.2723], ["Cu", "2e", 0.4667, 0.25, 0.8393], ["O", "2e", 0.1248, 0.25, 0.6964], ["O", "2e", 0.7994, 0.25, 0.9205]], "relaxed_in": "r²SCAN+rVV10", "starting_structure": "a calculated one from the Materials Project"}, "values": {"host_band_gap_eV": 1.83, "stable_charges": [1, -1], "further_charges_may_be_stable": true, "transition_levels": [{"charges": "+1/-1", "above_valence_band_eV": 1.72, "below_conduction_band_eV": 0.11}]}, "ground_state": {"method": "r²SCAN+rVV10", "program": "our DFT code", "energy_above_hull_meV_per_atom": 63, "magnetic_order": "none"}, "notes_on_the_results": {"notes": ["VASP then ran HSE06 on three of the defect's structures and on the perfect cell, with the atoms held. Those are the states that were stable in r²SCAN or might become so, and the hybrid hasn't tested any other charge. The valence-band top is the perfect cell's highest level, moved by r²SCAN's step from its k-point to the true top, and the gap of 1.8 eV is HSE06's by our DFT code. These values leave out spin–orbit coupling, which narrows the ground state's gap by 0.07 eV.", "As the Fermi level rises through the gap, the defect's charge goes from +1 to −1. (+1/−1) lies 1.72 eV above the valence-band top and 0.11 eV below the conduction-band bottom. It takes more than one electron at once, but there the charge 0 lies 0.10 eV higher by a hydrogen-like estimate, so near that a negative U isn't shown.", "Counting from the valence-band top, the study from r²SCAN+rVV10's energies, in the same gap, has (+1/−1) at 1.57 eV.", "At a charge of +1, it has 1 O at 1.00 Å. At a charge of −1, it has 2 Cu at 1.74 to 1.87 Å.", "The level (+1/−1) lies so near the conduction-band bottom that the charge −1 may not be stable.", "The remaining notes are on the crystal's structure and ground state.", "Learned potentials relaxed some other structures of this formula and put them higher, and DFT didn't calculate them, so one may still be lower."]}, "run_times": {"this_property": ["Our DFT code, r²SCAN single point, 2 runs (8 atoms): 7 s (80 k-points) and 12 s (288 k-points) on 4 vCPUs (AMD EPYC).", "Our DFT code, r²SCAN single point with band energies, 3 runs (8 atoms, 80 k-points): from 9 s (bands at 42 k-points) to 17 s (bands at 153 k-points) on 4 vCPUs (AMD EPYC), summing to 35 s.", "Our DFT code, HSE06 single point with band energies (8 atoms, 128 k-points, bands at 2 k-points): 60 s on 16 vCPUs (AMD EPYC).", "Our DFT code, r²SCAN single point with band energies (8 atoms, 150 k-points, bands at 4 k-points): 9 s on 4 vCPUs (AMD EPYC).", "Our DFT code, r²SCAN DFPT Γ-point phonons, permittivity and Born charges with their ground state (8 atoms, 180 k-points, further k-points of its own for the field's response): 44 s on 16 vCPUs (AMD EPYC).", "pydefect, finite-size charge corrections, 15 runs: 2 to 3 s each on 4 vCPUs (AMD EPYC), summing to 34 s.", "Its runs, timed or not, include those on the perfect crystal, and the semilocal search for the defect's structures."]}}